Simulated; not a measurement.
{"formula": "C16H28CuN2O10S4", "space_group": "P-1", "property": "refractive index and optical absorption", "method": {"name": "r²SCAN+rVV10 by independent particles, moved to HSE06's gap, without excitons, local fields, phonons or spin–orbit coupling", "program": "dft", "known_error": "We have no test on magnets, and in our tests on 54 other crystals with direct gaps over 1.2 eV, it missed the refractive index measured below the gap by 3% on average."}, "notes": ["The onsets share the error of HSE06's gap. In our tests on nine magnetic oxides of copper, HSE06's gap was always wider than the measured one, by 1.4 eV on average.", "Coordinates of k are in the reciprocal axes of the conventional cell.", "The remaining notes are on the crystal's structure and ground state.", "Without a U, the gap in r²SCAN+rVV10 of a compound with moments on an open d shell can be several times too narrow.", "r²SCAN+rVV10 can choose the wrong magnetic order, or give one to a crystal that really has none."], "caution": "Some of these results are doubtful; see the notes after them.", "structure": {"cell": {"a": 5.978, "b": 8.368, "c": 12.466, "alpha": 104.36, "beta": 95.11, "gamma": 107.19}, "sites": [["N", "2i", 0.2644, 0.3694, 0.817], ["H", "2i", -0.0088, 0.4361, 0.7433], ["H", "2i", -0.0077, 0.0589, 0.6737], ["H", "2i", 0.0015, 0.6614, 0.6465], ["H", "2i", 0.0985, 0.7177, 0.1801], ["H", "2i", 0.1045, 0.3456, 0.5539], ["H", "2i", 0.1044, 0.1312, 0.4962], ["H", "2i", 0.2188, 0.8684, 0.3876], ["H", "2i", 0.2036, 0.8261, 0.7302], ["H", "2i", 0.3, 0.4685, 0.8922], ["H", "2i", 0.2941, 0.2651, 0.8392], ["H", "2i", 0.3399, 0.7448, 0.5825], ["H", "2i", 0.384, 0.5376, 0.207], ["H", "2i", 0.417, 0.547, 0.7301], ["H", "2i", 0.4189, 0.1696, 0.651], ["Cu", "1a", 0, 0, 0], ["C", "2i", 0.0334, 0.8272, 0.3472], ["C", "2i", 0.0136, 0.3193, 0.7601], ["C", "2i", 0.134, 0.233, 0.5748], ["C", "2i", 0.3095, 0.7589, 0.0248], ["C", "2i", 0.3923, 0.2864, 0.6344], ["C", "2i", 0.434, 0.657, 0.4407], ["C", "2i", 0.4399, 0.9323, 0.1186], ["C", "2i", 0.4389, 0.4289, 0.7447], ["O", "2i", 0.1721, 0.7187, 0.6697], ["O", "2i", 0.2829, 0.5124, 0.4165], ["O", "2i", 0.3677, 0.0563, 0.8284], ["O", "2i", 0.4045, 0.6453, 0.0142], ["O", "2i", 0.4621, 0.7818, 0.5338], ["S", "2i", 0.0422, 0.7319, 0.9471], ["S", "2i", 0.3105, 0.0913, 0.1455]], "relaxed_in": "r²SCAN+rVV10", "starting_structure": "a measured one from the Crystallography Open Database"}, "values": {"refractive_index_at_long_wavelengths": 1.78, "electronic_permittivity": 3.17, "refractive_index_at_589_nm": 1.84, "refractive_index_at_589_nm_by_polarisation": {"at 30° from c": 1.64, "at 53° from b": 1.81, "at 30° from a": 2.05}, "birefringence_at_long_wavelengths": 0.323, "birefringence_at_589_nm": 0.407, "abbe_number": null, "onset_of_direct_absorption_at_1_per_μm_eV": 3.28, "onset_above_band_gap_eV": 1.69, "onset_of_direct_absorption_at_10_per_μm_eV": 3.5, "direct_absorption_at_589_nm_per_μm": 0.038, "efficiency_of_an_ideal_solar_cell_0.5_μm_thick_by_direct_absorption_percent": 3.1}, "ground_state": {"method": "r²SCAN+rVV10", "program": "dft", "energy_above_hull_meV_per_atom": 136, "magnetic_order": "ferromagnetic", "kind_of_order_is_decided_in_this_method": false}, "notes_on_the_results": {"notes": ["Every transition is moved up by 1.09 eV, which makes the least direct gap 1.62 eV, as in HSE06. The band gap in HSE06 is 1.59 eV, and without a phonon or the flip of a spin nothing is absorbed between the two.", "The transition across r²SCAN+rVV10's least direct gap, at the zone-boundary point k = (0.5, −0.5, 0.5), is forbidden or nearly so: its Kane energy 2|p|²/m is under 0.01 eV. No transition at that point up to 3.0 eV higher has a mean Kane energy of 1 eV.", "Direct absorption that is under 1 per μm, but can still matter in a thick piece, begins at the least direct gap of 1.62 eV.", "Some polarisation reaches 1 per μm at 3.21 eV, and at 3.66 eV all of them do, a spread of 0.45 eV. The first polarisation lies at 46° from c and the last at 43° from b, 87° apart. In between, the strongest absorption falls back to 0.97 per μm, at 3.27 eV.", "Up to 9 eV, the mean ε₂, smoothed by 0.1 eV, has peaks of 1.7 at 3.7 eV, 2.2 at 4.1 eV, 1.4 at 4.8 eV and 2.7 at 7.9 eV.", "Light of 589 nm lies above the direct gap, so the index there is the real part of a complex one, which we haven't tested and which can change fast with the wavelength. The mean index rises by 0.0537 from 656 to 486 nm, for an Abbe number of 15.7, which doesn't count, since the crystal absorbs at or near those wavelengths.", "Sunlight (AM1.5G) offers 25.7 mA/cm² above the band gap of 1.59 eV, of which a film 500 nm thick on a mirror, with no reflection at its front, absorbs 2.8. With only the radiative loss of a perfect absorber with that gap, a film's efficiency would be 3.1%. That is as uncertain as the absorption near the edge.", "The shift exceeds the gap that it corrects, so the strength of the absorption near the edge is uncertain. Where that absorption is strong, the index is uncertain too, even at long wavelengths. In a magnet one shift for all transitions is crude, and those within an ion's own shell, which colour many such crystals, are missing. Local fields, which are strong in a molecule or a molecular ion, would lower the index most along its bonds, and can halve the birefringence, though they hardly changed a carbonate's.", "The remaining notes are on the crystal's structure and ground state.", "Its volume ends 6% smaller than in the measured structure from which it began. The calculation leaves out thermal and zero-point expansion.", "The magnetic order is undecided, since the lowest states are too close to rank with confidence."]}, "run_times": {"this_property": ["HSE06 single point with band energies (61 atoms, 18 k-points, bands at 6 k-points, spin-polarised): 84 s on 32 vCPUs (Intel Xeon).", "r²SCAN+rVV10 single point with independent-particle optics (61 atoms, 96 k-points, 48-point k-mesh for the optics, 245 bands, k·p interpolation between the k-points, spin-polarised): 96 s on 16 vCPUs (AMD EPYC).", "r²SCAN+rVV10 single point with independent-particle optics (61 atoms, 96 k-points, 1 k-point for the optics, 73 empty bands, spin-polarised): 4.0 min on 16 vCPUs (Intel Xeon).", "Together these used 2.2 vCPU-hours."]}}